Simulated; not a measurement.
{"formula": "BaHCl3", "space_group": "P2_1/c", "property": "spin–orbit splittings at the band edges", "method": {"name": "r²SCAN with spin–orbit coupling", "program": "dft", "known_error": "In our tests on 11 semiconductors with no atom heavier than tellurium, r²SCAN's split-off energies were typically 5% under the measured ones (in Carrier and Wei, arXiv:cond-mat/0403409), while its gaps are usually too narrow, and its spin splittings have had only one test against measurement (Sakano et al., arXiv:1205.3005)."}, "notes": ["The bands, and so the gap, were made self-consistent with spin–orbit coupling, with no atom moved.", "The crystal has an inversion, which with time reversal keeps every level twofold, so no band's spins are split.", "Coordinates of k are in the reciprocal axes of the conventional cell.", "The remaining notes are on the crystal's structure and ground state.", "The gap of a halide in r²SCAN+rVV10 is typically 25 to 35% too narrow, by our tests."], "structure": {"cell": {"a": 6.714, "b": 8.369, "c": 10.975, "beta": 124.55}, "sites": [["Ba", "4e", 0.164, 0.1223, 0.2387], ["H", "4e", 0.2747, 0.5606, 0.109], ["Cl", "4e", 0.1088, 0.1709, 0.9445], ["Cl", "4e", 0.2936, 0.6587, 0.9652], ["Cl", "4e", 0.334, 0.0005, 0.7428]], "relaxed_in": "r²SCAN+rVV10", "starting_structure": "a calculated one from the Alexandria database"}, "values": {"r²SCAN_gap_without_the_coupling_eV": 6.15, "r²SCAN_gap_with_the_coupling_eV": 6.15, "valence_top_at": "near k = (0.08, 0, −0.08)", "conduction_bottom_at": "Γ", "valence_spin_splitting_meV": 0, "valence_spin_splitting_coefficient_α_eV_Å": 0, "conduction_spin_splitting_meV": 0, "conduction_spin_splitting_coefficient_α_eV_Å": 0}, "ground_state": {"method": "r²SCAN+rVV10", "program": "dft", "energy_above_hull_meV_per_atom": 41, "magnetic_order": "none"}, "notes_on_the_results": {"notes": ["Without the coupling, neither edge is a threefold level that lies clear of the other bands, so no split-off energy is given."]}, "run_times": {"this_property": ["r²SCAN single point (20 atoms, 24 k-points): 15 s on 4 vCPUs (Intel Xeon).", "r²SCAN single point (20 atoms, 72 k-points): 4 s on 16 vCPUs (AMD EPYC).", "r²SCAN single point with band energies (20 atoms, 24 k-points, bands at 56 k-points): 11 s on 16 vCPUs (Intel Xeon).", "r²SCAN single point with band energies (20 atoms, 24 k-points, bands at 5 k-points): 15 s on 4 vCPUs (Intel Xeon).", "r²SCAN+SOC single point with band energies (20 atoms, 24 k-points, with a search for the band edges over many further k-points): 11 s on 16 vCPUs (AMD EPYC).", "Together these used 8.9 vCPU-minutes."]}}